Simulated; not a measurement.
{"formula": "Mg2Ir2Zn", "space_group": "P4/mbm", "property": "magnetic moments under pressure", "method": {"name": "r²SCAN, from cells of slightly less and more volume with the shape and atoms relaxed, at 0 K", "program": "dft", "known_error": "In our tests of r²SCAN on three strongly magnetic metals, the net moment's fall with pressure was within 12% of the measured one in two of them, but three times too small in YFe₂, and in 29 crystals whose d ln m/d ln V was 1 or more, another meta-GGA found no magnetic order in half, and typically differed by a factor of two in the rest."}, "notes": ["The values leave out spin–orbit coupling."], "caution": "Some of these results are doubtful; see the notes after them.", "values": {"log_moment_slope_with_log_volume": 2.18, "hydrostatic_bulk_modulus_GPa": 120}, "structure": {"cell": {"a": 6.391, "c": 4.05}, "sites": [["Mg", "4g", 0.1662, 0.6662, 0], ["Ir", "4h", 0.3624, 0.8624, 0.5], ["Zn", "2b", 0, 0, 0.5]], "relaxed_in": "r²SCAN", "starting_structure": "a calculated one from the Alexandria database"}, "ground_state": {"method": "r²SCAN", "program": "dft", "energy_above_hull_meV_per_atom": 56, "magnetic_order": "ferromagnetic", "kind_of_order_is_decided_in_this_method": false}, "notes_on_the_results": {"notes": ["With 2% less and more volume (steps of 0.02 in ln V), and the shape and atoms relaxed, in the same magnetic order, the pressure changes by +2.51 and −2.31 GPa, which is a bulk modulus of 120 GPa. Each 1% of volume changes a by 0.22% and c by 0.56%.", "The integral of the spin density's size, which is 0.13 μB per atom, changes by −4.31% when squeezed and by +4.43% when stretched, so d ln m/d ln V is 2.18. The net moment changes by −0.020 and +0.022 μB per formula unit.", "Its elastic constants didn't settle whether the structure is mechanically stable, and these results are for it with its symmetry kept.", "The remaining notes are on the crystal's structure and ground state.", "The magnetic order is undecided, since the lowest states are too close to rank with confidence. DFT often gives a metal weak moments that the real one lacks, so this one's may not be real."]}, "run_times": {"this_property": ["r²SCAN relaxation in a fixed cell, 5 runs (10 atoms, 512 k-points, spin-polarised): from 8 s (1 step) to 30 s (3 steps) on 16 vCPUs, summing to 71 s."]}}